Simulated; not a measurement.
{"formula": "SrIn2Sn6", "space_group": "Cmmm", "property": "electric field gradients and quadrupole couplings", "method": {"name": "r²SCAN", "program": "dft", "known_error": "In our tests on 74 crystals, 83 quadrupole couplings of various elements lay typically 10% from the measured ones, and within 25% four times in five, though small ones can be far off."}, "notes": ["The gradients are for atoms at rest. Vzz is the tensor's principal value of largest size. A coupling is the size of eQVzz/h, for the isotope's tabulated quadrupole moment Q (Stone, IAEA, INDC(NDS)-0833, 2021). A site's number counts its element's sites in the structure's order.", "Spin–orbit coupling is left out, which can move the gradients at and beside In and Sn. In our tests it moved some heavy elements' by next to nothing, and Bi's in Bi₂Se₃ by over half.", "The remaining notes are on the crystal's structure and ground state.", "r²SCAN puts grey tin, the reference for Sn, about 0.1 eV per atom too far below white tin, the metal (against the real difference in Mehl et al., arXiv:2010.07168). So a metal's formation energy can be about 0.1 eV too high for each Sn atom, as our fit to measured intermetallics also finds, with a wide scatter. That changes its energy above the hull only where elemental Sn is a competing phase."], "caution": "Some of these results are doubtful; see the notes after them.", "structure": {"cell": {"a": 11.213, "b": 13.836, "c": 3.297}, "sites": [["Sr", "2a", 0, 0, 0], ["In", "4i", 0, 0.3686, 0], ["Sn", "4h", 0.2943, 0, 0.5], ["Sn", "8q", 0.1447, 0.1878, 0.5]], "relaxed_in": "r²SCAN", "starting_structure": "a calculated one from the Alexandria database"}, "values": {"sites": {"Sr": {"Vzz_1e21_V_per_m2": 6.88, "asymmetry": 0.24, "isotope": "87Sr", "quadrupole_coupling_size_MHz": 50.7, "highest_NQR_line_MHz": 8.42}, "In": {"Vzz_1e21_V_per_m2": -1.97, "asymmetry": 0.32, "Vzz_axis": "along c (towards a neighbouring In)", "isotope": "115In", "quadrupole_coupling_size_MHz": 36.7, "highest_NQR_line_MHz": 6.07}, "Sn1": {"Vzz_1e21_V_per_m2": 4.82, "asymmetry": 0.94}, "Sn2": {"Vzz_1e21_V_per_m2": -11.0, "asymmetry": 0.52}}}, "ground_state": {"method": "r²SCAN", "program": "dft", "energy_above_hull_meV_per_atom": 167, "magnetic_order": "none"}, "notes_on_the_results": {"notes": ["At In, a coarser mesh of k-points changes the gradient by 6%.", "By Löwdin's projections, In's p orbital along the axis of Vzz holds 0.55 electrons, and the two across it 0.50 each on average. These counts move charge from anions to cations, so they compare only between sites with like neighbours, and to about 0.03 electron. In our tests an imbalance of under 0.2 electron followed the gradient poorly.", "At Sr, Sn1 and Sn2, a coarser mesh of k-points may change the gradient by up to a quarter, or by 0.04 × 10²¹ V/m² where it is small.", "Where the asymmetry is near 1, Vzz's sign and axis say little."]}, "run_times": {"this_property": ["r²SCAN single point with electric field gradients, 2 runs (9 atoms): 9 s (720 k-points) and 16 s (1,536 k-points) on 16 vCPUs (AMD EPYC).", "r²SCAN single point (9 atoms, 384 k-points): 50 s on 4 vCPUs (Intel Xeon).", "Together these used 10 vCPU-minutes."]}}